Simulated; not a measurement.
{"formula": "MnNi2Zn2", "space_group": "C2/m", "property": "Bader charges", "method": {"name": "r²SCAN, with Bader's analysis of the density", "program": "our DFT code", "known_error": "In our tests on over 100 crystals, our DFT code's and VASP's mean charges of an element differed by 0.01 e in the median, and by about 0.3 e at most, in perchlorates, where our DFT code's match a calculation with all the electrons."}, "notes": ["A Bader charge is not an oxidation state: in a salt it's usually smaller, and in an alloy it also counts how the atoms share the space.", "Our own script averages the atoms' charges, and gives any maximum of the density on a bond between two like atoms of a non-metal or metalloid to those atoms.", "Electrons between the atoms, as in an electride, count as an atom's unless the density has a maximum there.", "The remaining notes are on the crystal's structure and ground state.", "r²SCAN can give a metal moments that are too large, or that the real one lacks, and can choose the wrong order."], "structure": {"cell": {"a": 7.833, "b": 3.718, "c": 5.516, "beta": 130.89}, "sites": [["Mn", "2a", 0, 0, 0], ["Ni", "4i", 0.4054, 0, 0.203], ["Zn", "4i", 0.1996, 0, 0.6131]], "relaxed_in": "r²SCAN", "starting_structure": "a calculated one from the Alexandria database"}, "values": {"mean_charges_e": {"Mn": 0.6, "Ni": -0.37, "Zn": 0.07}, "mean_basin_volumes_Å3": {"Mn": 11.1, "Ni": 12.7, "Zn": 12.1}}, "ground_state": {"method": "r²SCAN", "program": "our DFT code", "energy_above_hull_meV_per_atom": 48, "magnetic_order": "ferromagnetic"}, "run_times": {"this_property": ["Our DFT code, r²SCAN single point with Bader charges (5 atoms, 1,440 k-points, spin-polarised): 35 s on 16 vCPUs (AMD EPYC)."]}}